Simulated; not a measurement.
{"formula": "Ca3CrTa3N8", "space_group": "R-3m", "property": "effective masses", "method": {"name": "r²SCAN without spin–orbit coupling or phonons, as the bare bands' conductivity masses, averaged over each edge's carriers at 300 K", "program": "The DFT code and BoltzTraP2 26.3.1", "known_error": "We have no test on magnets, whose masses depend strongly on the functional."}, "notes": ["A carrier's mass is the harmonic mean over directions.", "The distance to the next band is the least at one k-point, among the states within 0.1 eV of the edge.", "The masses are averaged over magnetic domains.", "Spin–orbit coupling on its heavy atoms can change the masses markedly.", "The moments are held in their order, which a real crystal may have lost at 300 K. Another order, even of nearly the same energy, can halve or double a heavy mass.", "The remaining notes are on the crystal's structure and ground state.", "r²SCAN can choose the wrong magnetic order, or give one to a crystal that really has none."], "caution": "Some of these results are doubtful; see the notes after them.", "structure": {"cell": {"a": 6.228, "c": 16.656}, "sites": [["Ca", "9d", 0.5, 0, 0.5], ["Cr", "3a", 0, 0, 0], ["Ta", "9e", 0.5, 0, 0], ["N", "6c", 0, 0, 0.2622], ["N", "18h", 0.165, 0.835, 0.6013]], "relaxed_in": "r²SCAN", "starting_structure": "a calculated one from the Alexandria database"}, "values": {"electron_mass_mₑ": 0.39, "electron_masses_by_direction_mₑ": {"in the ab plane": 0.35, "along c": 0.53}, "electron_density_of_states_mass_mₑ": 0.64, "effective_density_of_conduction_states_at_300_K_per_cm3": 1.3e+19, "distance_to_the_next_conduction_band_of_its_spin_eV": 0.02, "hole_mass_mₑ": 1.0, "hole_masses_by_direction_mₑ": {"in the ab plane": 0.8, "along c": 2.6}, "hole_density_of_states_mass_mₑ": 1.0, "effective_density_of_valence_states_at_300_K_per_cm3": 2.6e+19, "distance_to_the_next_valence_band_of_its_spin_eV": 0.22}, "ground_state": {"method": "r²SCAN", "program": "dft", "energy_above_hull_meV_per_atom": 55, "magnetic_order": "antiferromagnetic"}, "notes_on_the_results": {"notes": ["HSE06 puts a band edge in another valley, so the masses may differ from these.", "The gap of these bands, 0.24 eV, is well under HSE06's, 1.17, but HSE06 can overstate the gaps of such compounds, so either may be the nearer.", "The real crystal may be a metal, without these band edges.", "The magnetic cell is twice as large as the crystal's primitive cell. That folds the bands, so the next band can be the same one, brought from another wavevector.", "The remaining notes are on the crystal's structure and ground state.", "Calculated moments can open a gap as narrow as this crystal's in one that is really a metal, as r²SCAN's do in TaSe₂, though a real gap may also be wider."]}, "run_times": {"this_property": ["r²SCAN single point with band energies, 6 runs (30 atoms, 224 k-points, spin-polarised): from 72 s (bands at 48 k-points) to 2.8 min (bands at 320 k-points) on 16 vCPUs (AMD EPYC), summing to 14 min.", "BoltzTraP2, band interpolation and Boltzmann transport (30 atoms, 14 bands, 807 irreducible k-points): 30 s on 4 vCPUs (AMD EPYC).", "Together these used 3.6 vCPU-hours."]}}